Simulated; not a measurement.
{"formula": "CuSCN", "space_group": "R3m", "property": "band gap under pressure", "method": {"name": "r²SCAN, from cells of slightly less and more volume with the shape and atoms relaxed, at 0 K", "program": "dft", "known_error": "In our tests of r²SCAN on nine mostly stiff crystals without moments, the gap's dE/d ln V was on average 1.0 eV from the measured one and its dE/dP 7 meV per GPa, though a soft crystal's error per GPa can be many times that."}, "notes": ["The remaining notes are on the crystal's structure and ground state.", "r²SCAN puts Cu's and Ag's filled d levels too high, so such a compound's gap is typically 0.6 to 1.1 eV too narrow, and can close."], "structure": {"cell": {"a": 3.788, "c": 16.378}, "sites": [["Cu", "3a", 0, 0, 0], ["C", "3a", 0, 0, 0.1861], ["N", "3a", 0, 0, 0.115], ["S", "3a", 0, 0, 0.2876]], "relaxed_in": "r²SCAN", "starting_structure": "a calculated one from the Materials Project"}, "values": {"gap_slope_with_pressure_meV_per_GPa": -71.7, "gap_slope_with_log_volume_eV": 3.22, "least_direct_gap_slope_with_log_volume_eV": -2.37, "hydrostatic_bulk_modulus_GPa": 44.9}, "ground_state": {"method": "r²SCAN", "program": "dft", "energy_above_hull_meV_per_atom": 286, "band_gap_eV": 2.39, "magnetic_order": "none"}, "notes_on_the_results": {"notes": ["With 2% less and more volume (steps of 0.02 in ln V), and the shape and atoms relaxed, the pressure changes by +0.95 and −0.85 GPa, which is a bulk modulus of 44.9 GPa. Each 1% of volume changes a by 0.47% and c by 0.05%.", "The r²SCAN gap changes by −66 meV when squeezed and by +63 meV when stretched, so dE/d ln V is 3.22 eV and dE/dP is −71.7 meV per GPa.", "The least direct gap changes by +48 meV when squeezed and by −47 meV when stretched, so its dE/d ln V is −2.37 eV and its dE/dP is 52.8 meV per GPa."]}, "run_times": {"this_property": ["r²SCAN relaxation in a fixed cell, 5 runs (4 atoms, 675 k-points): from 8 s (2 steps) to 35 s (6 steps) on 4 vCPUs, summing to 90 s.", "r²SCAN single point with band energies, 3 runs (4 atoms, 196 k-points): from 3 s (bands at 38 k-points) to 6 s (bands at 53 k-points) on 4 vCPUs (Intel Xeon), summing to 13 s.", "Together these used 6.9 vCPU-minutes."]}}